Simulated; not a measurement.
{"film": "amorphous SiOₓ with x = 1.5", "guest": "Al", "charge": "+1", "method": "Plane-wave PAW DFT in our DFT code, at Γ, in fixed periodic cells with one added atom of the guest. Many starts were proposed by a learned potential, and r²SCAN found every structure here, with a cutoff of 330 eV, coarse grids and a held total spin. Energies are single points at those structures, with a free spin and the program's search for lower electronic states, in r²SCAN, r²SCAN+rVV10 and PBEsol at 570 eV, and in HSE06 and DD-PBE0 at 510 eV. (The cutoffs are smooth, and the program's warnings quote their upper ends, 10% higher.) Another method may prefer another site, spin or path than r²SCAN's. DD-PBE0 is PBE0 with 1/ε∞ of exact exchange, here 0.39. A full shell with a wide gap was tested for a magnetic state only in r²SCAN. There is no spin–orbit coupling, and no thermal or zero-point term. A cell's highest filled and lowest empty Kohn–Sham levels are given where they lie at the guest, shifted for its images, which can put them outside the gap.", "cells": "The film is modelled by 5 periodic cells, with no surface, which were chosen from 12 for a low energy and a wide gap. Each was built from chosen groups, with no dangling bond, by Wooten, Winer and Weaire's bond switching on our own rough springs, at a chosen 2.2 g/cm³, so its chemistry is assumed, and a deposited film has more defects. The learned potential PET-MAD-S 1.6 then relaxed each, with or without a brief anneal, and kept whichever of 60 or more local disturbances lowered it, and r²SCAN+rVV10 relaxed it to zero stress. This record uses 2 of them.", "check_against_measurements": "This film and charge haven't been checked. In the method's main check, which it missed, singly charged ions' barriers in SiO₂ and As₂Se₃ were about a quarter too low. Six looser comparisons were from 56% too low to 31% too high, and four disputed or doubtful measurements were missed by factors of 2 to 9.", "known_errors": "Cells' barriers scatter by a median 21% of their mean. A missed chain leaves a barrier too high, and a missed site too low. Searched twice as hard from another seed, 11 barriers under 2.8 eV moved by a mean of 7% (37% at worst). Higher ones are usually too high: 11 moved by a mean of 12% (39% at worst), mostly downwards. The RPA, at r²SCAN's structures, differed from 113 full shells' barriers by a mean of 4%, and VASP's r²SCAN from 14 barriers by 1%. In cells four times as large, 9 barriers at charge +1 moved by a mean of 1.4%, and 3 other saddles weren't found again. Real films have rarer and deeper traps, and other defects, than a few small cells do.", "film_alone": {"atoms_in_a_cell": {"Si": 44, "O": 66}, "density_g_per_cm3": 2.22, "r²SCAN_permittivity_at_Γ_as_a_median_of_three_cells": {"static": 4.45, "optical": 2.58}, "gap_at_Γ_eV": {"r²SCAN": 3.25, "r²SCAN+rVV10": 3.2, "PBEsol": 2.83, "HSE06": 4.02, "DD-PBE0": 5.84}}, "definitions": "A cell's barrier is the highest top on the lowest chain of hops found that takes the guest from its lowest site to a site at least 10 Å away, and counts from the lowest site. The search, in r²SCAN, pulled the guest from the low sites in many directions, ran elastic bands between some of them, converged the saddles that mattered, and relaxed to both sides of each. The other methods were run only at the first site and r²SCAN's one or two highest tops, so they can miss their own highest. It's that atom's own barrier, with no field and no other defect. The charge is the whole cell's, and the barrier has no correction for its images. The film's strain energy is that of its atoms as they stand, with the guest taken away, over the untouched film. Its lasting change compares the last site with the first, each emptied and relaxed. Two of the film's atoms count as bonded up to 0.33 Å over their covalent radii's sum, unless both are Si, Ge, B or P and they share two or more N, O or C neighbours. A bond is listed as broken or made only if their distance also changes by over 0.5 Å, and a metal's contacts with metals, Si or Ge aren't listed.", "this_charge's_mean_energy_over_the_stablest_at_mid-gap_eV": {"r²SCAN": 0.31, "HSE06": 0.16}, "mean_barrier_eV": {"r²SCAN": 2.06, "r²SCAN+rVV10": 2.03, "PBEsol": 1.72, "HSE06": 2.05, "DD-PBE0": 2.18}, "methods_spread_percent_of_r²SCAN's": 22, "methods_agree_on_the_cells'_order": true, "rates": {"about": "log₁₀ of the rate a second of such a move, from each method's mean barrier, with an assumed prefactor of 10¹³ a second, no field, and the film and the charge unchanged. An error of 0.2 eV is 1.5 powers of ten at 400 °C.", "100 °C": {"r²SCAN": -14.8, "r²SCAN+rVV10": -14.4, "PBEsol": -10.2, "HSE06": -14.7, "DD-PBE0": -16.4, "r²SCAN's_slowest_and_fastest_cells": [-20.8, -8.8]}, "400 °C": {"r²SCAN": -2.4, "r²SCAN+rVV10": -2.2, "PBEsol": 0.1, "HSE06": -2.3, "DD-PBE0": -3.3, "r²SCAN's_slowest_and_fastest_cells": [-5.7, 0.9]}}, "by_cell": {"cell 1": {"search": "7 paths that a learned potential proposed, 261 pulls (29 of them drawing together atoms of the film that had lost a bond) and 16 bands met 99 sites and 23 converged saddles, in 12,906 force calls, of which the last 3,926 gained little or nothing.", "barrier_eV": {"r²SCAN": 2.5, "r²SCAN+rVV10": 2.48, "PBEsol": 2.17, "HSE06": 2.51, "DD-PBE0": 2.61}, "r²SCAN": {"lowest_site": {"film's_bonds_changed": {"broken": {"Si–O": 2}}, "neighbours_Å": "O 1.70, O 1.71, O 1.89, O 1.90", "cell's_moment_μB": 0, "lowest_empty_level": {"over_the_film's_valence_edge_eV": 2.12, "share_on_the_guest": 0.0}, "film's_strain_energy_eV": 10.91, "atoms_within_3.6_Å_of_the_guest_xyz": "O -1.36 0.45 0.93; O 0.95 1.30 -0.59; O -0.53 -1.11 -1.44; O 1.02 -1.35 0.87; O 1.42 0.46 2.59; Si -1.80 1.66 1.91; Si 0.62 -2.32 -1.97; O -1.95 0.90 -2.27; Si 1.63 -2.73 0.01; Si 1.74 -1.11 2.44; Si 1.32 2.88 -0.47; Si -1.61 -0.61 -2.76; O 1.74 -1.40 -2.66"}, "highest_top": {"distance_from_the_lowest_site_Å": 1.8, "film's_bonds_changed_since_then": {"made": {"Si–O": 1}}, "neighbours_Å": "O 1.76, O 1.98", "cell's_moment_μB": 0.0, "guest's_Hirshfeld_moment_μB": 0.22, "highest_filled_level": {"over_the_film's_valence_edge_eV": -0.47, "share_on_the_guest": 0.33}, "lowest_empty_level": {"over_the_film's_valence_edge_eV": 1.59, "share_on_the_guest": 0.4}, "film's_strain_energy_eV": 3.56, "atoms_within_3.6_Å_of_the_guest_xyz": "O -0.33 1.72 0.11; O 1.93 -0.30 0.31; Si 0.36 1.62 -2.06; O 0.10 -1.13 2.66; Si 2.54 -1.49 -0.80; O 0.70 0.32 -2.99; Si -0.82 2.96 1.13; Si 2.81 0.08 1.74; O 2.45 1.64 1.87; O 1.64 2.58 -1.76; Si 1.78 -0.93 -2.92"}, "hops": [{"top_eV": 1.81, "neighbours_at_the_top_Å": "O 1.66, O 1.68, O 1.80", "next_site_eV": 0.5, "neighbours_there_Å": "O 1.67, O 1.69, Si 2.39", "guest_moves_Å": 2.3, "film's_largest_move_Å": 3.4, "lesser_sites_passed": 4}, {"top_eV": 2.31, "neighbours_at_the_top_Å": "O 1.65, Si 2.38", "next_site_eV": 0.91, "neighbours_there_Å": "O 1.69, O 1.77, O 1.90, Si 2.36", "guest_moves_Å": 2.1, "film's_largest_move_Å": 1.9, "lesser_sites_passed": 2}, {"top_eV": 1.6, "neighbours_at_the_top_Å": "O 1.70, O 1.84, O 1.92, Si 2.28", "next_site_eV": 0.79, "neighbours_there_Å": "O 1.70, O 1.85, O 1.99, Si 2.38", "guest_moves_Å": 1.0, "film's_largest_move_Å": 1.7}, {"top_eV": 2.5, "neighbours_at_the_top_Å": "O 1.76, O 1.98", "next_site_eV": 0.79, "neighbours_there_Å": "O 2.05, O 2.34", "guest_moves_Å": 2.1, "film's_largest_move_Å": 1.2}, {"top_eV": 1.9, "neighbours_at_the_top_Å": "O 1.94, O 2.16", "next_site_eV": 0.86, "neighbours_there_Å": "O 1.99, O 2.08", "guest_moves_Å": 5.7, "film's_largest_move_Å": 0.2, "lesser_sites_passed": 1}, {"top_eV": 1.35, "neighbours_at_the_top_Å": "O 2.32", "next_site_eV": 0.92, "neighbours_there_Å": "O 1.96", "guest_moves_Å": 5.5, "film's_largest_move_Å": 0.2, "lesser_sites_passed": 2}], "film's_bonds_changed_at_the_end": {"made": {"Si–O": 2}}, "lasting_change_in_the_film_eV": -5.28}}, "cell 2": {"search": "2 paths that a learned potential proposed, 163 pulls and 19 bands met 85 sites and 9 converged saddles, in 7,221 force calls, of which the last 3,762 gained little or nothing.", "barrier_eV": {"r²SCAN": 1.61, "r²SCAN+rVV10": 1.58, "PBEsol": 1.27, "HSE06": 1.59, "DD-PBE0": 1.75}, "r²SCAN": {"lowest_site": {"film's_bonds_changed": {"broken": {"Si–O": 1}}, "neighbours_Å": "O 1.68, O 1.89, O 2.00, Si 2.38", "cell's_moment_μB": 0, "film's_strain_energy_eV": 6.33, "atoms_within_3.6_Å_of_the_guest_xyz": "O 0.91 1.40 0.21; O 0.41 -0.59 -1.75; O 1.07 -1.67 0.30; Si -2.31 -0.21 0.51; Si 1.65 -1.66 -1.27; Si 1.08 2.25 1.58; Si -0.78 -0.07 -2.93; Si 0.46 -2.57 1.64; Si -1.75 -2.06 1.75; O -0.18 2.03 2.58; Si -2.88 -0.09 -1.75; O 3.08 -0.98 -1.32; O -0.38 1.45 -3.25"}, "highest_top": {"distance_from_the_lowest_site_Å": 2.6, "film's_bonds_changed_since_then": {"made": {"Si–O": 1}}, "neighbours_Å": "O 1.81, O 2.01, O 2.07", "cell's_moment_μB": 0, "film's_strain_energy_eV": 2.59, "atoms_within_3.6_Å_of_the_guest_xyz": "O 0.74 -0.71 1.49; O 0.64 -0.89 -1.68; O 1.09 1.37 -1.11; Si -0.99 -1.83 1.60; Si 1.13 0.47 -2.52; Si 0.13 -2.55 -1.59; Si -1.95 -2.29 -0.43; Si 1.49 -0.02 2.82; O -2.93 -1.01 -0.79; Si 1.04 2.97 -0.55; O 1.32 2.75 1.00; O -2.83 1.61 -0.29; O 1.26 -3.25 -0.62; Si -3.59 0.22 0.04; O -0.44 3.44 -0.94"}, "hops": [{"top_eV": 1.61, "neighbours_at_the_top_Å": "O 1.81, O 2.01, O 2.07", "next_site_eV": 0.94, "neighbours_there_Å": "O 1.93, O 2.08", "guest_moves_Å": 4.6, "film's_largest_move_Å": 1.2, "lesser_sites_passed": 4}, {"top_eV": 1.45, "neighbours_at_the_top_Å": "O 1.93, O 2.14", "next_site_eV": 0.96, "neighbours_there_Å": "O 2.00", "guest_moves_Å": 4.8, "film's_largest_move_Å": 0.6, "lesser_sites_passed": 1}, {"top_eV": 1.46, "neighbours_at_the_top_Å": "O 2.02, O 2.04", "next_site_eV": 0.81, "neighbours_there_Å": "O 1.95", "guest_moves_Å": 5.4, "film's_largest_move_Å": 0.2}], "film's_bonds_changed_at_the_end": {"made": {"Si–O": 1}}, "lasting_change_in_the_film_eV": 0.0}}}, "run_times": ["further relaxations at one charge, in r²SCAN at the searches' cutoff, in our DFT code, 2 runs (111 atoms): 1,151 to 1,356 s each on 8 vCPUs (AMD EPYC).", "a stretch of the search for hops, in r²SCAN at the searches' cutoff, in our DFT code, 9 runs (111 atoms): 1,113 to 7,609 s each on 8 vCPUs (AMD EPYC, Intel Xeon).", "searches for saddles and their ends with a learned potential, and not DFT, 4 runs (111 atoms): 153 to 488 s each on one shared H100.", "saddles from proposed paths, in r²SCAN at the searches' cutoff, in our DFT code, 2 runs (111 atoms): 1,117 to 2,279 s each on 8 vCPUs (AMD EPYC).", "bands that could complete a lower chain, in r²SCAN at the searches' cutoff, in our DFT code, 2 runs (111 atoms): 52 to 87 s each on one H100.", "single points in r²SCAN, with the search for lower states, in our DFT code, 6 runs (110 to 111 atoms): 60 to 715 s each on 8 vCPUs (AMD EPYC).", "single points in r²SCAN, then r²SCAN+rVV10, then PBEsol, with the search for lower states, in our DFT code, 6 runs (111 atoms): 115 to 806 s each on 8 vCPUs (AMD EPYC, Intel Xeon).", "single points in HSE06, then DD-PBE0, with the search for lower states, in our DFT code, 6 runs (111 atoms): 13 to 63 s each on one H200.", "relaxations of the film with the guest taken out, in r²SCAN at the searches' cutoff, in our DFT code, 2 runs (110 atoms): 321 to 479 s each on 4 vCPUs (AMD EPYC)."]}